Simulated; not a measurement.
{"formula": "Ta5Ge3", "space_group": "I4/mcm", "property": "relaxed structure and ground state", "method": {"name": "r²SCAN+rVV10", "program": "dft", "spin_orbit_shift_from": {"band gap": "r²SCAN+rVV10+SOC", "formation energy": "r²SCAN+rVV10+SOC"}, "in_general": "The crystal is relaxed with density functional theory in a plane-wave PAW code, using r²SCAN+rVV10, with spin. That is r²SCAN, a meta-GGA functional, with the nonlocal rVV10 term for dispersion forces. DFT starts from a learned potential's guess (PET-MAD or PET-OMat) where that lies near the starting structure, and from the starting structure too where the guess goes far. A few collinear magnetic orders are tried wherever a moment survives, and the relaxation keeps the starting symmetry unless such an order lowers it. All this is at 0 K, for perfectly ordered crystals, without zero-point energy, spin–orbit coupling or a Hubbard U."}, "values": {"volume_Å3_per_atom": 16.37, "density_g_per_cm3": 14.23, "formation_energy_eV_per_atom": -0.444, "cohesive_energy_eV_per_atom": 7.18, "band_gap_eV": 0.0, "formation_energy_with_spin_orbit_eV_per_atom": -0.454, "band_gap_with_spin_orbit_eV": 0.0, "magnetic_order": "none"}, "structure": {"cell": {"a": 6.611, "c": 11.988}, "sites": [["Ta", "4c", 0, 0, 0], ["Ta", "16l", 0.1609, 0.6609, 0.1539], ["Ge", "4a", 0, 0, 0.25], ["Ge", "8h", 0.3641, 0.8641, 0]], "relaxed_in": "r²SCAN+rVV10", "starting_structure": "a calculated one from the Materials Project", "before_relaxation": {"space_group": "I4/mcm", "cell": {"a": 6.635, "c": 12.017}, "sites": [["Ta", "4c", 0, 0, 0], ["Ta", "16l", 0.1608, 0.6608, 0.1538], ["Ge", "4a", 0, 0, 0.25], ["Ge", "8h", 0.3641, 0.8641, 0]]}}, "notes_on_the_results": {"notes": ["Relaxed Ta₅Ge₃: space group I4/mcm, 16 atoms in the primitive cell, 16.37 Å³ per atom, 14.23 g/cm³", "Neighbours: Ta1 has 6 Ge (4 at 2.57 and 2 at 3.00 Å) and 8 Ta at 3.09 Å. Ta2 has 5 Ge (1 at 2.65, 2 at 2.70 and 2 at 2.74 Å) and 10 Ta at 2.84 to 3.51 Å. Ge1 has 10 Ta (8 at 2.74 and 2 at 3.00 Å). Ge2 has 1 Ge at 2.54 Å and 8 Ta (2 at 2.57, 2 at 2.65 and 4 at 2.70 Å).", "Formation energy: −0.444 eV per atom, from bcc Ta (space group Im-3m) and Ge (space group Fd-3m).", "Magnetism: no moments. No lower state came from starting with parallel spins.", "Band gap (r²SCAN+rVV10): none, so it is a metal. The density of states at the Fermi level, averaged over about 0.1 eV, is 0.37 per eV per atom.", "In r²SCAN+rVV10 it is a metal with spin–orbit coupling and without it. The coupling hardly changes the density of states at the Fermi level.", "In r²SCAN+rVV10 the coupling lowers the formation energy by 0.010 eV per atom, to −0.454."]}, "run_times": {"this_calculation": ["r²SCAN+rVV10 single point, 5 runs (16 atoms): from 9 s (32 k-points, spin-polarised) to 43 s (147 k-points, spin-polarised, light settings) on 4 vCPUs, summing to 1.9 min.", "r²SCAN+rVV10 relaxation (16 atoms, 144 k-points, 5 steps): 18 s on 4 vCPUs (AMD EPYC 9R45).", "r²SCAN+rVV10 single point with band energies (16 atoms, 200 k-points, bands at 90 k-points): 9 s on 16 vCPUs (AMD EPYC).", "r²SCAN+rVV10 single point with density of states (16 atoms, 75 k-points, 600-point k-mesh for the density of states): 12 s on 4 vCPUs (AMD EPYC 9R45).", "r²SCAN+rVV10+SOC single point with density of states (16 atoms, 75 k-points, 600-point k-mesh for the density of states): 19 s on 16 vCPUs (AMD EPYC).", "Together these used 17 vCPU-minutes."]}}